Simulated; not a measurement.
{"formula": "YRhTeO6", "space_group": "P-31c", "property": "Seebeck coefficient against doping and temperature", "of": {"carriers": "electrons"}, "method": {"name": "Boltzmann equation at a constant relaxation time, on r²SCAN's bands with spin–orbit coupling", "program": "The DFT code and BoltzTraP2 26.3.1", "known_error": "In our only tests with gaps over 1 eV in r²SCAN, on three oxides and TiCoSb, whose gaps reach 2.2 eV, it fell short of all 14 measured coefficients, typically by a third. Our checks add no k-points between the lines that a note describes, so a value can occasionally be off by several times what they show, above all where many bands cross near an edge, as in a supercell."}, "notes": ["Each mass is that of one parabolic band with as many electrons and the same conductivity or Seebeck coefficient.", "The values without an axis are for grains of all orientations side by side.", "While one sign of carrier conducts, the coefficient depends on how the relaxation time changes with energy, and not on its length. The second set of values has scattering in proportion to the density of states, which in doped crystals missed measurements by more, nearly always falling short, and sometimes had the wrong sign.", "Doping only moves the Fermi level in the static crystal's bands, which is crude at 10²¹ per cm³. Phonon drag and polarons are left out, and whether the crystal can be so doped or so heated isn't calculated.", "The remaining notes are on the crystal's structure and ground state.", "In our tests on compounds of Rh, Ir, Pd, Pt or Au with oxygen or a halogen, the gap in r²SCAN was typically 30 to 50% narrower than HSE06's, which may itself be too wide."], "caution": "Some of these results are doubtful; see the notes after them.", "structure": {"cell": {"a": 5.188, "c": 9.68}, "sites": [["Y", "2b", 0, 0, 0], ["Rh", "2c", "1/3", "2/3", 0.25], ["Te", "2d", "2/3", "1/3", 0.25], ["O", "12i", 0.0137, 0.3637, 0.6392]], "relaxed_in": "r²SCAN", "starting_structure": "a guess, made by putting other elements into another crystal's structure, and relaxing or resizing it with learned potentials"}, "values": {"net_doping_per_cm3": [1e+18, 1e+19, 1e+20, 1e+21], "seebeck_coefficient_microvolt_per_K": {"300 K": [-779, -581, -382, -180], "600 K": [-821, -623, -424, -224], "900 K": [-851, -653, -454, -256]}, "seebeck_coefficient_with_scattering_by_density_of_states_microvolt_per_K": {"300 K": [-771, -572, -373, -165], "600 K": [-800, -602, -403, -201], "900 K": [-832, -634, -435, -236]}, "seebeck_coefficient_by_axis_microvolt_per_K": {"a": {"300 K": [-782, -584, -385, -181], "600 K": [-817, -619, -420, -219], "900 K": [-844, -646, -448, -248]}, "c": {"300 K": [-758, -560, -362, -171], "600 K": [null, null, null, null], "900 K": [null, null, null, null]}}, "conductivity_over_relaxation_time_1e18_per_ohm_m_s": {"300 K": [0.0055, 0.055, 0.55, 5.6], "600 K": [0.0046, 0.046, 0.46, 4.4], "900 K": [0.0036, 0.036, 0.36, 3.5]}, "conductivity_over_relaxation_time_by_axis_1e18_per_ohm_m_s": {"a": {"300 K": [0.0074, 0.074, 0.74, 7.6], "600 K": [0.0062, 0.062, 0.61, 5.9], "900 K": [0.0047, 0.047, 0.47, 4.5]}, "c": {"300 K": [0.0018, 0.018, 0.18, 1.6], "600 K": [null, null, null, null], "900 K": [null, null, null, null]}}, "fermi_level_above_the_conduction_band_bottom_eV": {"300 K": [-0.18, -0.12, -0.06, 0.01], "600 K": [-0.4, -0.28, -0.16, -0.04], "900 K": [-0.64, -0.47, -0.29, -0.1]}, "conductivity_mass_in_electron_masses": {"300 K": [5.1, 5.1, 5.1, 5.0], "600 K": [6.1, 6.1, 6.1, 6.4], "900 K": [7.7, 7.7, 7.8, 8.1]}, "seebeck_mass_in_electron_masses": {"300 K": [9.2, 9.1, 9.1, 8.1], "600 K": [6.3, 6.3, 6.3, 5.9], "900 K": [5.3, 5.3, 5.3, 5.1]}, "highest_power_factor_over_relaxation_time_1e10_W_per_m_K2_s": {"300 K": 18, "600 K": 22, "900 K": 23}, "doping_at_that_power_factor_per_cm3": {"300 K": 1e+21, "600 K": 1e+21, "900 K": 1e+21}, "seebeck_coefficient_at_that_power_factor_microvolt_per_K": {"300 K": -180, "600 K": -224, "900 K": -256}, "gap_of_these_bands_eV": 2.58}, "ground_state": {"method": "r²SCAN", "program": "dft", "energy_above_hull_meV_per_atom": 0, "magnetic_order": "none"}, "notes_on_the_results": {"notes": ["The electrons are so heavy that they may hop rather than move in bands, which the calculation assumes.", "The bands have a gap of 2.58 eV, against a gap of 2.60 eV without spin–orbit coupling.", "Within 0.3 eV of their bottom, the conduction bands have minima at a point near k = (0.61, −0.21, 0.42) (2 valleys), at a point near k = (0.67, −0.33, 0.1) (2 valleys, 0.05 eV higher), at Γ (one valley, 0.15 eV higher), at a point near k = (0.44, 0.11, 0.04) (6 valleys, 0.25 eV higher) and further off at other points. Here k is in the reciprocal axes of the conventional cell. Valleys with a barrier of under 15 meV between them count as one. Where two bands cross, the interpolation can make the crossing look like a valley.", "The sums count the calculated bands' states within 1.2 eV of the band edges, with BoltzTraP2's limit on the Fermi function's argument (fd._FD_XMAX) set to 60. For the second set, our script finds the mean squared velocity at each energy in bins of 0.005 meV, on up to eight randomly shifted k-meshes.", "BoltzTraP2 interpolated the bands from 109 k-points that symmetry leaves distinct, and misses further points near the edges by about 3 meV. The crystal's lattice planes lie up to 9.7 Å apart, so each k-point near a band edge was put on a line of 16 across the zone, at right angles to those planes. As a check, the sums were repeated with lines of half as many, and with a Fourier series that is smoother from one line to the next, each time with other random shifts. That changes the given tables of Seebeck coefficients and conductivities by 4% or less, with a coefficient's size taken as at least 86 μV/K and at most 500. Any that it changes by over 5%, or doesn't give, is null, as is an axis's coefficient wherever its conductivity is. So is any mass or power factor that rests on one, or itself changes by over 10%, or whose best doping isn't settled.", "The highest power factor is sought among the dopings of 10¹⁷ to 10²¹ per cm³ that give the coefficient the carriers' own sign, and leave the Fermi level within 0.5 eV of the gap. At 300, 600 and 900 K it is still rising at one of those limits."]}, "run_times": {"this_property": ["r²SCAN+SOC single point with band energies, 2 runs (18 atoms, 48 k-points): 19 s (bands at 35 k-points) and 20 s (bands at 28 k-points) on 16 vCPUs (Intel Xeon).", "r²SCAN+SOC single point with band energies (18 atoms, 48 k-points, bands at 84 k-points): 3.0 min on 4 vCPUs (Intel Xeon).", "BoltzTraP2, band interpolation and Boltzmann transport, 3 runs (18 atoms, 12 bands): from 19 s (57 irreducible k-points) to 27 s (109 irreducible k-points) on 4 vCPUs (AMD EPYC), summing to 71 s.", "BoltzTraP2, band interpolation and search for valleys (18 atoms, 12 bands, 31 irreducible k-points): 3 s on 4 vCPUs (AMD EPYC).", "Together these used 27 vCPU-minutes."]}}